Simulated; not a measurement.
{"formula": "La2NiMnO6", "space_group": "P2_1/c", "property": "relaxed structure and formation energy", "method": {"name": "r²SCAN+U (U = 2.4 eV on Ni and 1.7 eV on Mn)", "program": "dft", "known_error": "On oxides and halides with a U in our tests, it missed measured formation enthalpies by 0.03 eV per atom and volumes by 1% on average. Its competing phases and elements may have used one too. Put on one zero, their energies agreed within 0.13 meV per atom in nine of ten, but about one magnetic run in fifty ended in another state."}, "notes": ["A learned potential took the relaxation's first steps, and DFT finished it. No distortion of lower symmetry was looked for, except any that an order of spins or orbitals brings, so the crystal may be unstable against one.", "The hull is built from a list of measured and predicted phases of these elements, in the same method. Most of those were relaxed by a learned potential and then loosely by DFT, which in a few left the potential's cell as it was.", "The energies of the metals with a U, and of O₂, F₂ and Cl₂, each have a shift that is fitted to measured formation enthalpies.", "A label such as O1 counts that element's sites, in the structure's order.", "Through its 9 O, La shares faces with 1 Ni and 1 Mn, edges with 6 La, 3 Ni and 3 Mn, and corners with 6 La. Through its 6 O, Ni shares faces with 2 La, edges with 6 La, and corners with 6 Mn. Through its 6 O, Mn shares faces with 2 La, edges with 6 La, and corners with 6 Ni.", "The formation energy is relative to double hcp La, Ni's fitted energy, Mn's fitted energy and O₂'s fitted energy.", "In our tests on oxides, the gap in r²SCAN with a U missed measured ones by 0.5 eV on average, and was about as often too wide as too narrow.", "r²SCAN+U can choose the wrong magnetic order, or give one to a crystal that really has none."], "structure": {"cell": {"a": 5.51, "b": 5.472, "c": 9.492, "beta": 125.33}, "sites": [["La", "4e", 0.2546, 0.0223, 0.7498], ["Ni", "2a", 0, 0, 0], ["Mn", "2d", 0.5, 0, 0.5], ["O", "4e", 0.1911, 0.0081, 0.2585], ["O", "4e", 0.2708, 0.7181, 0.036], ["O", "4e", 0.3199, 0.2324, 0.0362]], "relaxed_in": "r²SCAN+U (U = 2.4 eV on Ni and 1.7 eV on Mn)", "before_relaxation": {"source": "a calculated one from the Materials Project", "space_group": "P2_1/c", "cell": {"a": 5.545, "b": 5.543, "c": 9.576, "beta": 125.24}, "sites": [["La", "4e", 0.2561, 0.0315, 0.75], ["Ni", "2a", 0, 0, 0], ["Mn", "2d", 0.5, 0, 0.5], ["O", "4e", 0.1847, 0.014, 0.2581], ["O", "4e", 0.2651, 0.7097, 0.0392], ["O", "4e", 0.3315, 0.2236, 0.0392]]}}, "values": {"formation_energy_eV_per_atom": -2.841, "energy_above_hull_meV_per_atom": 0, "band_gap_eV": 1.79, "gap_is_direct": false, "least_direct_gap_eV": 2.36, "density_g_per_cm3": 6.93, "volume_Å3_per_atom": 11.68, "magnetic_order": "ferromagnetic", "kind_of_order_is_decided_in_this_method": true, "net_moment_μB_per_formula_unit": 5.0, "dimensions_of_bonding": 3, "is_polar": false, "nearest_neighbours_Å": {"Mn–O": 1.91, "Ni–O": 2.03, "La–O": 2.42}, "neighbours": {"La": "9 O at 2.42 to 2.93 Å [3 more O at 3.11 to 3.16 Å]", "Ni": "6 O (2 at 2.03 and 4 at 2.04 Å) [NiO₆ octahedron]", "Mn": "6 O at 1.91 Å [MnO₆ octahedron]", "O1": "1 Mn at 1.91 Å, 1 Ni at 2.04 Å (Mn–O–Ni 158°) and 3 La (1 at 2.42, 1 at 2.60 and 1 at 2.93 Å)", "O2": "1 Mn at 1.91 Å, 1 Ni at 2.03 Å (Mn–O–Ni 161°) and 3 La (1 at 2.46, 1 at 2.62 and 1 at 2.79 Å)", "O3": "1 Mn at 1.91 Å, 1 Ni at 2.04 Å (Mn–O–Ni 160°) and 3 La (1 at 2.46, 1 at 2.62 and 1 at 2.78 Å)"}, "shortest_distances_of_other_pairs_Å": {"La–Ni": 3.25, "La–Mn": 3.25, "La–La": 3.85, "Ni–Mn": 3.87}, "lowest_mixture_of_other_formulas": [{"formula": "La4Ni3MnO12", "space_group": "P-1", "share_of_atoms": 0.5, "formation_energy_eV_per_atom": -2.659, "structure_is_from": "the Materials Project"}, {"formula": "La4NiMn3O12", "space_group": "P-1", "share_of_atoms": 0.5, "formation_energy_eV_per_atom": -2.925, "structure_is_from": "the Materials Project"}], "energy_above_that_mixture_meV_per_atom": -49}, "measured": ["The measured optical gap is 1.42 eV, assuming direct allowed transitions, at an unstated temperature, from a Tauc plot of absorption, on a polycrystal, taken here to be of the form with space group P2_1/c (Nasir et al., arXiv:1808.00170, 2018).", "The measured magnetic order is ferromagnetic, at 10 K, by SQUID magnetometry, on a single crystal (Iliev et al., arXiv:0905.0202, 2009).", "The measured net moment is about 4.95 μB per formula unit, at 5 K, from the saturation magnetisation, on a polycrystal (Nasir et al., Journal of Magnetism and Magnetic Materials, 2019).", "The measured Curie temperature is about 288 K, by SQUID magnetometry, on a single crystal (Iliev et al., arXiv:0905.0202, 2009).", "A real order can be non-collinear, or repeat over a longer distance than any of the few arrangements that are calculated.", "A measured moment includes the orbital part, which a calculation without spin–orbit coupling leaves out.", "Measured: band gap 1.42 eV (monoclinic B-site ordered double perovskite, ceramic, UV-visible absorption).", "Measured: band gap 1.4 eV.", "Measured: net moment 0.495 μB/atom (roughly, at 5 K, from the saturation magnetisation, on a polycrystal).", "Measured: saturation moment per atom 0.496 μB (double perovskite, ceramic, low temperature)."], "notes_on_the_results": {"notes": ["Another structure of this formula, one from the Materials Project in space group R-3, lies 1 meV per atom above the crystal, which counts as a tie, and has nearly the same volume.", "The relaxed crystal is itself among the listed phases, one from the Materials Project, and the Materials Project or the COD lists a sample in its space group.", "Occupations of the d shells' natural orbitals, out of 1 for each spin, with U = 1.7 eV on Mn and 2.4 eV on Ni: Ni, majority 1.00 × 3, 0.98 × 2 and minority 0.99 × 3, 0.16 × 2; Mn, majority 0.99 × 3, 0.52 × 2 and minority 0.29 × 2, 0.13 × 2, 0.12.", "The band gap is indirect, from the zone-boundary point k = (0.5, 0, 0) to Γ. Both edges of the gap belong to the majority spin. The least direct gap within one spin lies at the zone-boundary point k = (0.5, 0, 0). Here k is in the reciprocal axes of the conventional cell."]}, "run_times": {"relaxation_and_ground_state": ["r²SCAN+U single point, 9 runs (20 atoms): from 9 s (36 k-points, spin-polarised, light settings) to 2.0 min (200 k-points, spin-polarised) on 4 vCPUs, summing to 4.3 min.", "r²SCAN+U single point, 18 runs (spin-polarised): from 8 s (20 atoms, 36 k-points, light settings) to 48 s (40 atoms, 100 k-points) on 16 vCPUs (AMD EPYC), summing to 4.9 min.", "r²SCAN+U relaxation (20 atoms, 36 k-points, spin-polarised, 6 steps): 29 s on 4 vCPUs (AMD EPYC 9R45).", "r²SCAN+U relaxation, 2 runs (spin-polarised, 5 steps): 16 s (20 atoms, 36 k-points) and 41 s (40 atoms, 18 k-points) on 16 vCPUs (AMD EPYC).", "r²SCAN+U single point with band energies, 2 runs (20 atoms, 200 k-points, spin-polarised): 4 s (bands at 10 k-points) and 4 s (bands at 94 k-points) on one H100 GPU.", "r²SCAN+U single point with band energies (20 atoms, 200 k-points, bands at 66 k-points, spin-polarised): 28 s on 16 vCPUs (AMD EPYC).", "Together these used 2.0 vCPU-hours and 8 s of an H100."]}}